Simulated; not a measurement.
{"property": "migration barrier of a dopant or an impurity", "host": "Ga2O3", "host_structure": "β-phase", "guest": "Al", "defect": "interstitial Al", "charge": 3, "unpaired_electrons": 0, "choice_of_charge": "A rough first look in r²SCAN tried the charges +3 and +1. This one was taken as the lowest of those over part of the gap. It needn't be the stable one at a given Fermi level.", "definition": "The highest point of the lowest path that was found on which the guest can travel without end in at least one direction, counted from the defect's lowest form (a form is a relaxed local minimum), at a fixed charge and spin. As for diffusion in equilibrium, the path needn't pass through that form, though a guest that starts there has to get out of it first. The guest may take a host atom's site while that atom stays beside it (within 3.3 Å for the lowest form, unless the path has a lower one, and about 4.5 Å on the way, or 0.3 Å more in the larger cell). It leaves out the energy to form the defect, and any trapping at others.", "method": "Plane-wave PAW DFT in our DFT code, on the host's r²SCAN lattice, with the supercell fixed and all atoms free. Forms were relaxed from many starts and joined by climbing-image elastic bands, in r²SCAN at 420 eV, in 90 sites with one mean-value k-point. The search then went on from its low forms and hops in 240 sites with one mean-value k-point. In all it took 176 relaxations and 133 bands in r²SCAN. r²SCAN's barrier is from single points on the deciding structures, at 520 eV with 2×2×2 k-points. HSE06's adds to each of those the change from r²SCAN to HSE06 in the 90-site cell, where both relaxed the forms and the bands. HSE06 had no search of its own. The barrier has no spin polarisation. Single points at 420 eV, with the searches' k-points, then tested the lowest form and the highest saddle against r²SCAN's triplet and, if that lay under 2.5 eV above, against a start with opposite spins. Warnings about magnetism can come from those. A charged cell has a uniform background, and no correction, which would nearly cancel in a barrier. There is no zero-point, thermal, spin–orbit or added dispersion term.", "known_errors": "Against measured barriers of interstitials, r²SCAN missed 13 in covalent semiconductors, mostly silicon, by 0.11 eV on average (at worst 0.75 too low); 5 of H, Li and He in TiO₂, SnO₂ and In₂O₃ by 0.42 eV on average (at worst 1.15 too low); and 10 loosely measured ones, most in nitrides, by 0.43 eV on average (at worst 1.15 too low). HSE06 did about as well. None was of a halogen or in HfO₂, ZrO₂ or Al₂O₃, and a measured barrier can include trapping or be along a harder direction. The search can miss a lower form or path. A second one, with other random starts and twice the effort, moved 3 of 97 barriers by over 0.1 eV. VASP, on the same structures, came within 0.02 eV of 18 r²SCAN barriers of closed-shell defects in hosts with a gap, on average, and 0.11 at worst.", "migration_barrier_eV": {"r2SCAN": 0.75, "HSE06": 0.82}, "r2SCAN_barrier_is_for_travel": "along [0 0 1]", "directions": {"about": "These are r²SCAN's as relaxed, and those by extent count from form A. Directions and planes are in the conventional cell, and stand for their equivalents, which together may span more dimensions than one path does. All but the lowest had a lighter search, and so are upper bounds.", "r2SCAN_barriers_by_extent_of_travel_eV": {"along [0 0 1]": 0.75, "in all three dimensions": 1.31}}, "path": {"about": "Structures and energies here are r²SCAN's as relaxed, before the final single points, and energies count from form A. A letter stands for all of a form's copies by symmetry, and a hop may be taken either way. Up to five of the lowest forms are listed, with those on the path. Other atoms than those named may lie well off their sites.", "forms": {"A": {"r2SCAN_energy_eV": 0.0, "is": "Al between the sites, with a displaced Ga atom 2.9 Å from it. Nearest to the guest are 4 O at 1.76 to 1.86 Å."}, "B": {"r2SCAN_energy_eV": 0.1, "is": "Al between the sites. Nearest to the guest are 4 O at 1.75 to 1.78 Å."}, "C": {"r2SCAN_energy_eV": 0.13, "is": "Al between the sites, with a displaced Ga atom 2.9 Å from it. Nearest to the guest are 4 O at 1.79 to 1.94 Å and 2 O at 2.15 to 2.16 Å."}, "D": {"r2SCAN_energy_eV": 0.14, "is": "Al on a site of Ga, with a displaced Ga atom 3.0 Å from it. Nearest to the guest are 4 O at 1.74 to 1.80 Å."}, "E": {"r2SCAN_energy_eV": 0.23, "is": "Al between the sites. Nearest to the guest are 6 O at 1.90 to 1.91 Å."}, "F": {"r2SCAN_energy_eV": 0.29, "is": "Al between the sites. Nearest to the guest are 6 O at 1.84 to 2.06 Å."}, "G": {"r2SCAN_energy_eV": 0.32, "is": "Al 0.4 Å from a site of Ga, with a displaced Ga atom 2.5 Å from it. Nearest to the guest are 4 O at 1.71 to 1.85 Å."}, "H": {"r2SCAN_energy_eV": 0.4, "is": "Al between the sites. Nearest to the guest are 5 O at 1.77 to 2.02 Å."}}, "hops": [{"hop": 1, "between": ["A", "G"], "largest_moves": "Al by 1.1 Å", "r2SCAN_energies_along_it_eV": [0.0, 0.2, 0.47, 0.4, 0.32]}, {"hop": 2, "between": ["G", "C"], "largest_moves": "Al by 1.2 Å", "r2SCAN_energies_along_it_eV": [0.32, 0.75, 0.4, 0.27, 0.13], "is_the_highest": true}, {"hop": 3, "between": ["C", "F"], "largest_moves": "Ga by 0.8 Å", "r2SCAN_energies_along_it_eV": [0.13, 0.21, 0.32, 0.3, 0.29]}, {"hop": 4, "between": ["F", "E"], "largest_moves": "Ga by 0.7 Å", "r2SCAN_energies_along_it_eV": [0.29, 0.36, 0.31, 0.25, 0.23]}, {"hop": 5, "between": ["A", "H"], "largest_moves": "Ga by 1.4 Å, Ga by 1.1 Å and Al by 0.8 Å", "r2SCAN_energies_along_it_eV": [0.0, 0.27, 0.31, 0.46, 0.52, 0.4]}, {"hop": 6, "between": ["A", "H"], "largest_moves": "Ga by 0.9 Å", "r2SCAN_energies_along_it_eV": [0.0, 0.06, 0.29, 0.43, 0.4]}], "a_sequence_of_hops_that_repeats": [1, 2, 3, 4, 4, 3, 2, 1, 5, 6], "at_the_highest_saddle": "Nearest to the guest are 3 O at 1.71 to 1.79 Å."}, "r2SCAN_as_relaxed_by_sites_in_the_supercell_eV": {"90": 0.89, "240": 0.75, "90, for the larger cell's form and saddle": 0.89}, "structures": {"about": "The cells are the host's r²SCAN ones. The atoms are those within 4.5 Å of the guest, in Å from it, as r²SCAN relaxed them. The saddle needn't lie beside the lowest form.", "space_group": "C2/m (12)", "conventional_cell_ang": [[12.255, 0.0, 0.0], [0.0, 3.039, 0.0], [-1.386, 0.0, 5.64]], "supercell_ang": [[13.641, 0.0, -5.64], [-2.772, 9.117, 11.281], [-2.772, -9.117, 11.281]], "lowest_form": ["Al 0.00 0.00 0.00", "O -0.15 1.45 0.99", "O -0.16 -1.45 0.99", "O -1.52 0.00 -0.98", "O 1.86 0.00 0.12", "O 0.60 1.41 -1.74", "O 0.60 -1.41 -1.74", "Ga 1.83 0.00 -1.76", "Ga 1.75 1.60 1.45", "Ga 1.75 -1.60 1.45", "Ga -2.85 0.00 0.26", "Ga -1.29 1.58 -2.35", "Ga -1.29 -1.58 -2.35", "O 1.58 0.00 2.73", "Ga -1.16 2.97 0.72", "Ga -1.16 -2.97 0.72", "O -2.77 0.00 2.07", "O -1.61 2.99 -1.07", "O -1.61 -2.99 -1.07", "O 2.09 3.03 0.19", "O 2.09 -3.03 0.19", "Ga 1.60 3.01 -1.57", "Ga 1.60 -3.02 -1.57", "O -1.12 0.00 -3.59", "Ga 0.21 0.00 4.01", "O -0.77 1.52 3.72", "O -0.77 -1.52 3.72", "O -4.00 1.46 0.09", "O -4.00 -1.46 0.09", "O 3.06 0.00 -3.01", "O -2.54 2.97 2.00", "O -2.54 -2.97 2.00", "O 1.56 3.05 2.77", "O 1.56 -3.05 2.77", "O 3.62 1.50 2.01", "O 3.62 -1.50 2.01"], "highest_saddle": ["Al 0.00 0.00 0.00", "O 0.50 1.60 -0.33", "O 0.50 -1.60 -0.33", "O -1.68 0.00 0.64", "O 1.96 0.00 1.32", "O -1.01 0.00 -2.16", "Ga -2.47 0.00 -1.06", "O -0.15 1.50 2.42", "O -0.15 -1.50 2.42", "Ga 2.41 1.58 0.00", "Ga 2.41 -1.58 0.00", "O 2.67 0.00 -1.14", "Ga 0.86 0.00 2.83", "Ga -0.60 3.04 -0.59", "Ga -0.60 -3.04 -0.59", "Ga -2.05 1.56 2.16", "Ga -2.05 -1.56 2.16", "Ga 2.17 0.00 -2.90", "O -1.96 2.96 0.70", "O -1.96 -2.96 0.70", "O 1.18 1.52 -3.16", "O 1.18 -1.52 -3.17", "Ga -0.72 1.53 -3.50", "Ga -0.72 -1.53 -3.50", "O -1.09 3.03 -2.34", "O -1.09 -3.03 -2.34", "O 2.17 3.04 1.43", "O 2.17 -3.04 1.43", "O -3.51 -1.51 -1.22", "O -3.51 1.51 -1.22", "O -2.44 0.00 3.22", "Ga 0.83 3.04 2.73", "Ga 0.83 -3.04 2.73", "O 2.74 3.07 -1.16", "O 2.74 -3.07 -1.16"]}, "warnings_in_any_run_including_those_set_aside": {"cutoff_below_recommended": "The cutoff of 420 eV is below the recommended 500 eV.", "neb_end_point": "The first end point is at least 0.063 eV higher than another geometry on the same side of the energy maximum, so the barrier from this end point is underestimated.", "lost_moment": "An atom or the cell lost its initial magnetic moment."}, "run_times": ["a first look at one charge, with several r²SCAN relaxations side by side, in our DFT code (91 atoms): 179 s on 16 vCPUs (AMD EPYC).", "a stretch of the search, which is many r²SCAN relaxations and elastic bands, in our DFT code, 5 runs (91 to 241 atoms): 270 to 6,212 s each on 16 vCPUs (AMD EPYC).", "r²SCAN single point, in our DFT code, 2 runs (91 atoms): 16 to 20 s each on 16 vCPUs (AMD EPYC).", "r²SCAN single point, at the higher cutoff and on the finer mesh, in our DFT code, 6 runs (241 atoms): 241 to 638 s each on 16 vCPUs (AMD EPYC, Intel Xeon).", "relaxations in r²SCAN and then in HSE06, in our DFT code, 3 runs (91 atoms): 70 to 103 s each on 16 vCPUs (AMD EPYC).", "elastic bands in r²SCAN and then in HSE06, with their ends' relaxations, in our DFT code, 3 runs (91 atoms): 310 to 387 s each on 16 vCPUs (AMD EPYC).", "HSE06 single point, in our DFT code (91 atoms): 60 s on 16 vCPUs (AMD EPYC).", "r²SCAN single points that test a closed shell against spin-polarised states, in our DFT code, 3 runs (91 to 241 atoms): 37 to 228 s each on 16 vCPUs (AMD EPYC)."]}